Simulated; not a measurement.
{"formula": "CuZn3InS5", "space_group": "P1", "property": "dielectric response", "method": {"name": "r²SCAN perturbation theory, at 0 K", "program": "dft"}, "notes": ["In our tests on crystals that have gaps under 1.5 eV and no Pb or Bi, the electronic permittivity was up to 40% off.", "Our six compounds of Cu had electronic permittivities 15 to 38% too high.", "The indices and the reflectance, at normal incidence, hold well below the gap and above the vibrations, and the polarisability is by Clausius and Mossotti's relation. A single permittivity is a mean over directions, and the single index and the reflectance follow from the mean electronic permittivity. The principal indices are listed lowest first, and the birefringence is their spread.", "Tensors have x along a and y in the plane of a and b, and a Born tensor is that of the atom at its site's listed position, with a row for each direction of the field. An element's sites are numbered in the structure's order.", "The listed frequencies are harmonic, at Γ and transverse, with each degenerate set given once. Stability away from Γ wasn't calculated.", "The static permittivity is for a cell that keeps its shape, so it leaves out any part from a piezoelectric strain.", "The remaining notes are on the crystal's structure and ground state.", "r²SCAN puts Cu's and Ag's filled d levels too high, so such a compound's gap is typically 0.6 to 1.1 eV too narrow, and can close."], "caution": "Some of these results are doubtful; see the notes after them.", "values": {"static_permittivity": 9.16, "electronic_permittivity": 6.23, "ionic_permittivity": 2.93, "refractive_index": 2.5, "principal_refractive_indices": [2.478, 2.487, 2.522], "birefringence": 0.044, "reflectance_below_the_gap": 0.183, "electronic_polarisability_Å3_per_formula_unit": 30.7, "static_permittivity_tensor": [[9.55, 0.01, -0.02], [0.01, 8.95, 0.01], [-0.02, 0.01, 8.97]], "electronic_permittivity_tensor": [[6.36, -0.01, -0.01], [-0.01, 6.14, 0], [-0.01, 0, 6.18]], "born_charges_e": [{"site": "Cu1", "mean": 0.67, "tensor": [[0.7, 0.04, -0.08], [0, 0.64, -0.02], [0.05, 0.04, 0.65]]}, {"site": "Cu2", "mean": 0.68, "tensor": [[0.71, -0.06, -0.07], [0, 0.71, -0.03], [0.07, 0.04, 0.61]]}, {"site": "Zn1", "mean": 2.0, "tensor": [[2.06, 0.01, 0], [0.01, 1.98, -0.15], [0.01, 0.09, 1.94]]}, {"site": "Zn2", "mean": 2.01, "tensor": [[2.08, -0.11, -0.01], [0.13, 1.95, -0.03], [0.04, 0.04, 2.0]]}, {"site": "Zn3", "mean": 2.0, "tensor": [[2.05, -0.01, 0.04], [-0.01, 1.99, -0.08], [-0.02, 0.12, 1.98]]}, {"site": "Zn4", "mean": 1.99, "tensor": [[2.06, 0.04, -0.13], [-0.04, 1.98, 0.1], [0.13, -0.12, 1.93]]}, {"site": "Zn5", "mean": 2.02, "tensor": [[2.06, 0.12, -0.01], [-0.11, 1.98, -0.01], [-0.02, 0.06, 2.02]]}, {"site": "Zn6", "mean": 2.0, "tensor": [[2.08, -0.08, -0.11], [0.04, 1.94, 0.02], [0.15, -0.07, 1.98]]}, {"site": "In1", "mean": 2.83, "tensor": [[2.98, 0.05, -0.02], [0.03, 2.72, 0.05], [-0.01, 0.02, 2.79]]}, {"site": "In2", "mean": 2.83, "tensor": [[2.98, -0.02, -0.01], [0, 2.77, -0.02], [0, 0.02, 2.74]]}, {"site": "S1", "mean": -1.83, "tensor": [[-1.26, -0.01, 0.07], [0, -2.02, -0.01], [-0.05, 0.11, -2.21]]}, {"site": "S2", "mean": -2.13, "tensor": [[-2.19, 0.07, -0.01], [0.07, -2.2, -0.02], [-0.05, -0.01, -2.01]]}, {"site": "S3", "mean": -1.83, "tensor": [[-2.1, 0.08, -0.26], [0.09, -1.85, -0.3], [-0.35, -0.46, -1.54]]}, {"site": "S4", "mean": -1.85, "tensor": [[-2.05, -0.2, 0.01], [-0.21, -1.44, 0.04], [0.01, -0.04, -2.04]]}, {"site": "S5", "mean": -1.88, "tensor": [[-2.28, 0.19, 0.37], [0.12, -1.84, 0.33], [0.23, 0.31, -1.51]]}, {"site": "S6", "mean": -1.82, "tensor": [[-1.25, 0.03, 0.06], [-0.02, -2.09, -0.1], [-0.07, -0.09, -2.12]]}, {"site": "S7", "mean": -1.88, "tensor": [[-2.13, -0.15, -0.19], [-0.23, -2.02, 0.42], [-0.23, 0.25, -1.49]]}, {"site": "S8", "mean": -1.87, "tensor": [[-2.12, 0.26, -0.06], [0.27, -1.33, 0.06], [-0.12, 0.02, -2.16]]}, {"site": "S9", "mean": -2.06, "tensor": [[-2.12, -0.01, 0.04], [0.01, -2.03, 0.04], [0.02, -0.01, -2.05]]}, {"site": "S10", "mean": -1.87, "tensor": [[-2.25, -0.24, 0.36], [-0.15, -1.85, -0.28], [0.21, -0.32, -1.51]]}], "infrared_active_frequencies_cm-1": [63, 63, 71, 75, 76, 79, 86, 87, 89, 92, 95, 97, 97, 99, 105, 105, 111, 113, 133, 137, 154, 157, 163, 165, 168, 170, 183, 253, 256, 260, 264, 267, 274, 279, 280, 282, 284, 288, 291, 293, 297, 299, 302, 303, 309, 311, 313, 315, 319, 325, 327, 331, 334, 334, 338, 340, 347], "permittivity_that_each_adds": [0.0, 0.0, 0.0, 0.0, 0.0, 0.0, 0.01, 0.02, 0.01, 0.01, 0.01, 0.01, 0.01, 0.01, 0.0, 0.0, 0.0, 0.0, 0.0, 0.0, 0.0, 0.0, 0.0, 0.0, 0.0, 0.0, 0.0, 0.17, 0.65, 0.51, 0.74, 0.02, 0.08, 0.02, 0.06, 0.01, 0.06, 0.0, 0.05, 0.04, 0.07, 0.03, 0.02, 0.01, 0.01, 0.07, 0.01, 0.01, 0.01, 0.02, 0.05, 0.02, 0.02, 0.0, 0.01, 0.02, 0.0], "other_optical_frequencies_cm-1": [], "highest_polar_longitudinal_frequency_cm-1": 350}, "structure": {"cell": {"a": 6.321, "b": 6.658, "c": 10.172, "alpha": 109.11, "beta": 90.02, "gamma": 89.97}, "sites": [["Cu", "1a", 0, 0, 0], ["Cu", "1a", 0.4993, 0.8712, 0.3973], ["Zn", "1a", 0.0033, 0.2028, 0.4015], ["Zn", "1a", 0.4972, 0.265, 0.2067], ["Zn", "1a", 0.496, 0.4629, 0.5892], ["Zn", "1a", 0.4987, 0.6697, 0.0017], ["Zn", "1a", 0.9903, 0.4022, 0.7944], ["Zn", "1a", 0.9972, 0.7995, 0.598], ["In", "1a", 0.499, 0.0616, 0.7994], ["In", "1a", 0.9978, 0.5984, 0.1997], ["S", "1a", 0.3627, 0.9988, 0.0099], ["S", "1a", 0.3657, 0.4143, 0.7971], ["S", "1a", 0.3674, 0.7907, 0.5868], ["S", "1a", 0.3694, 0.1957, 0.3999], ["S", "1a", 0.3907, 0.6001, 0.2006], ["S", "1a", 0.8624, 0.88, 0.4077], ["S", "1a", 0.8675, 0.2478, 0.1984], ["S", "1a", 0.8677, 0.6714, 0.9895], ["S", "1a", 0.8672, 0.4698, 0.5974], ["S", "1a", 0.8913, 0.0678, 0.8014]], "relaxed_in": "r²SCAN", "starting_structure": "a calculated one from the Materials Project"}, "ground_state": {"method": "r²SCAN", "program": "dft", "energy_above_hull_meV_per_atom": 11, "magnetic_order": "none"}, "notes_on_the_results": {"notes": ["The k-mesh may be coarse for the vibrations. It wasn't refined further, since a small error in their forces would change the static permittivity by under 4%.", "The least direct gap is only 1.31 eV in r²SCAN, whose gaps are usually too narrow, so the electronic permittivity and the figures that follow from it may be too large. In our tests r²SCAN's ε∞ was 7% above measurement in GaAs, but 29% in Cu₂O, whose band edge has d states.", "Of the 2.93 that the ions add to the mean permittivity, 0.74 comes from the vibration at 264 cm⁻¹ (kinetic energy 70% S and 22% Zn), 0.65 from that at 256 cm⁻¹ (74% S and 18% Zn) and 0.51 from that at 260 cm⁻¹ (74% S and 18% Zn). The lowest vibration that adds 0.1 or more is at 253 cm⁻¹ (81% S and 13% Zn), and adds 0.17. The polar vibrations' mean frequency, weighted by what each adds and taken over inverse squares, is 265 cm⁻¹. That leaves out those under 105 cm⁻¹, which together add only 0.10.", "The lowest optical vibration's kinetic energy is 33% In, 29% Zn, 21% S and 17% Cu, and the highest one's 86% S."], "on_the_method": {"known_error": "In our tests against measurements, in r²SCAN, electronic permittivities over 5, in transition metals' compounds, were typically 16% too high (12 crystals), and static ones under 20 in those compounds were 13% off (10, mostly measured at room temperature)."}}, "run_times": {"this_property": ["r²SCAN DFPT Γ-point phonons, permittivity and Born charges with their ground state (20 atoms, 60 k-points, further k-points of its own for the field's response): 7.4 min on 16 vCPUs (AMD EPYC)."]}}